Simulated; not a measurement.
{"formula": "Pb5O4(SO4)", "space_group": "P2_1/c", "property": "point defect", "of": {"defect": "Mn on Pb's site", "site": ["Pb", "4e", 0.3772, 0.0618, 0.6156]}, "method": {"name": "r²SCAN supercell at one k-point, searched from several starting structures in PBEsol, corrected for its size, and set against HSE06's band edges", "program": "VASP 6.6.1, with our DFT code for the band edges and the permittivity, and pydefect 0.10.1 for the correction", "known_error": "Twenty-nine levels of Ti to Cu, nearly all in tetrahedral semiconductors, were 0.2 eV from measured ones on average, but both in gaps of over 3.5 eV were 0.8 too high; formation energies were 0.5 eV off for Schottky and Frenkel pairs, nearly all in halides, and a like calculation of neutral oxygen vacancies was 0.8 eV off."}, "notes": ["Only the nearest neighbours are listed, so longer bonds may be left out. In such a compound of Pb, HSE06's gap may be too wide as well as too narrow, and the levels' depths err with it. The edges' error also passes into the formation energies of charged states, and of those with a shallow or localised carrier.", "The remaining notes are on the crystal's structure and ground state.", "The gap in r²SCAN is typically 20 to 30% too narrow, by our tests.", "With spin–orbit coupling a gap in r²SCAN is usually too narrow, so it needn't be nearer the real one than the gap without."], "caution": "Some of these results are doubtful; see the notes after them.", "structure": {"cell": {"a": 7.324, "b": 11.988, "c": 11.62, "beta": 91.23}, "sites": [["Pb", "4e", 0.1039, 0.2382, 0.3824], ["Pb", "4e", 0.1226, 0.5901, 0.8925], ["Pb", "4e", 0.1363, 0.5856, 0.3804], ["Pb", "4e", 0.3764, 0.7484, 0.6184], ["Pb", "4e", 0.3772, 0.0618, 0.6156], ["S", "4e", 0.3579, 0.0988, 0.1527], ["O", "4e", 0.1331, 0.7325, 0.4929], ["O", "4e", 0.1319, 0.0841, 0.4902], ["O", "4e", 0.1422, 0.668, 0.2107], ["O", "4e", 0.2025, 0.1757, 0.1259], ["O", "4e", 0.3244, -0.0104, 0.0993], ["O", "4e", 0.3741, 0.0863, 0.2808], ["O", "4e", 0.3904, 0.5946, 0.005], ["O", "4e", 0.4709, 0.6514, 0.3887]], "relaxed_in": "r²SCAN", "starting_structure": "a measured one from the Crystallography Open Database"}, "values": {"host_band_gap_eV": 3.45, "stable_charges": [2, 1, 0], "further_charges_may_be_stable": true, "transition_levels": [{"charges": "+2/+1", "above_valence_band_eV": 0.8, "below_conduction_band_eV": 2.65}, {"charges": "+1/0", "above_valence_band_eV": 1.23, "below_conduction_band_eV": 2.21}], "formation_energy_with_fermi_level_at_valence_band_top_eV": {"+2": -0.96, "+1": -0.16, "0": 1.07, "-1": 4.89}, "formation_energy_with_fermi_level_in_mid_gap_eV": 1.07, "growth_for_these_energies": {"favours_the_defect": "most", "chemical_potentials_from_elements_at_0_K_eV": {"Mn": -2.14, "Pb": -0.44}, "in_equilibrium_with": ["solid Pb₂O(SO₄) from the Materials Project", "solid PbS from the Materials Project", "solid PbMnO₃ from Alexandria"]}, "unpaired_electrons": {"+2": 3, "+1": 4, "0": 5}, "capture_of_a_carrier": {"charge_before": 1, "captures": "electron", "zero_phonon_line_eV": 2.22, "relaxation_energy_eV": 1.3, "mean_phonon_energy_meV": 59, "huang_rhys_factor": null, "classical_barrier_to_nonradiative_capture_eV": 0.16, "emission_peak_if_radiative_eV": 0.91, "emission_width_at_300_K_eV": 0.72}}, "ground_state": {"method": "r²SCAN", "program": "our DFT code", "energy_above_hull_meV_per_atom": 0, "magnetic_order": "none"}, "notes_on_the_results": {"notes": ["Charges from +3 to −1 were calculated, in a supercell of 112 atoms whose images lie 13.6 Å apart. There, at one mean-value k-point, away from Γ, VASP relaxed 37 defect structures with PBEsol, and then, with r²SCAN, the best at each charge that the defect held. A relaxation stops, often at its first step in the second functional, once it is predicted to gain under 4 meV more in the first or 8 meV in the second, and that gain is counted. One that runs out of steps may have up to 50 meV left. The size correction (after Kumagai and Oba) uses a static permittivity of 14 to 22 by axis. Of the two sites on which it settled, it is on the one that is lowest at a charge of +3, by 0.13 eV in PBEsol. Its other charges were started only there, and on another site its levels may differ. Of the five sites that Pb has, only three were calculated.", "Aligned by the mean electrostatic potential, HSE06's valence-band top lies 0.39 eV below r²SCAN's, and its conduction-band bottom 0.16 eV above r²SCAN's, whose gap is 2.89 eV with the supercell's settings. These values leave out spin–orbit coupling, which narrows the ground state's gap by 0.13 eV. Unless it is said below, a deep level stays put while those edges move, so its depth changes by that edge's shift.", "No negative state was found to be stable in the gap (though the crossing (0/−1) lies only 0.38 eV inside the conduction band). It isn't clear whether one of its orbitals shifts with a band edge from r²SCAN to HSE06, which leaves its level (+3/+2) unsettled.", "At a charge of +3, with four unpaired electrons and 72% of the atoms' spin on one Mn, it has 4 O at 1.73 to 1.93 Å, where Pb had 3 O at 2.26 to 2.30 Å, and lies 0.5 Å off the site, and 2 O atoms have moved 1.7 to 1.8 Å towards the defect's site. At a charge of +2, with three unpaired electrons and 94% of the atoms' spin on one Mn, it has 4 O at 1.74 to 1.93 Å, where Pb had 3 O at 2.26 to 2.30 Å, and lies 0.6 Å off the site, and 2 O atoms have moved 1.7 to 1.8 Å towards the defect's site. At a charge of +1, with four unpaired electrons and 95% of the atoms' spin on one Mn, it has 4 O at 1.82 to 2.09 Å, where Pb had 3 O at 2.26 to 2.30 Å, and lies 0.7 Å off the site, and 2 O atoms have moved 2.1 to 2.3 Å towards the defect's site. At a charge of 0, with five unpaired electrons and 96% of the atoms' spin on one Mn, it has 4 O at 2.01 to 2.09 Å, where Pb had 3 O at 2.26 to 2.30 Å, and lies 0.4 Å off the site, and 2 O atoms have moved 2.0 to 2.1 Å off their sites.", "At a charge of +1 the defect can capture an electron from the conduction-band bottom, which frees 2.22 eV. The atoms then move, by 6.1 amu^½ Å in mass-weighted distance, and give 1.30 eV to phonons, so the emission peaks at 0.91 eV. Of that relaxation, 0.25 eV is the correction for the cell's size, mostly for the ions' polarisation beyond it. The motion and its forces are only those within the cell. By the forces that set off that motion, the phonons' mean energy is 59 meV, and so the Huang–Rhys factor is 22. That makes the band 0.65 eV wide at half its height in the cold, and 0.72 eV at 300 K. The two states' parabolas cross 0.16 eV up, which is the classical barrier to capture without light. Any error in HSE06's gap passes into these energies. Stiff modes rule the phonons' mean energy, and far softer ones the atoms' motion, so that Huang–Rhys factor can't be trusted. This isn't the light of a transition within Mn's own d or f shells, which wasn't calculated. The electron is taken from its band's edge, though by this method it first traps itself in this crystal, by perhaps 0.16 eV, which would lower the zero-phonon line by as much. In our tests in GaN, this method's emission peaks were 0.15 to 0.9 eV too low.", "It didn't settle on every site, so a lower one may have been missed. Where Mn has a partly filled d or f shell, its levels are less sure, since r²SCAN misplaces such a shell. The spin isn't settled, since with two unpaired electrons the charge of +3 lies only about 0.12 eV higher than with four.", "The energy at a charge of +3 turns on whether one of its orbitals shifts with a band edge from r²SCAN to HSE06, so neither that nor its levels are settled. Whether a charge more positive than +2 is stable isn't known, since that turns on an energy that this method can't give.", "These numbers aren't settled, and are only for information. With the Fermi level at the valence-band top, the formation energy came out at −1.23 eV at a charge of +3. Counted from the valence-band top, the runs put the level (+3/+2) at 0.27 eV.", "O₂ is taken as no richer than at 1000 K and 1 bar, and all else is at 0 K. Elemental Mn is taken as antiferromagnetic, body-centred cubic δ-Mn. That came out below α-Mn, the real form at room temperature, in the collinear magnetic orders that we calculated. With the Fermi level less than 0.48 eV above the valence-band top its energy is below zero, so it would form until it had pushed the Fermi level back.", "The remaining notes are on the crystal's structure and ground state.", "The ground state's band edges weren't searched for again with spin–orbit coupling, so its gap with that may be too wide."]}, "run_times": {"this_property": ["Our DFT code, r²SCAN single point, 2 runs (56 atoms): 18 s (8 k-points) and 55 s (40 k-points) on 16 vCPUs (Intel Xeon).", "Our DFT code, HSE06 single point with band energies (56 atoms, 6 k-points, bands at 1 k-point): 5.1 min on 32 vCPUs (Intel Xeon).", "Our DFT code, r²SCAN single point with band energies (56 atoms, 24 k-points, bands at 4 k-points): 36 s on 16 vCPUs (Intel Xeon).", "Our DFT code, r²SCAN DFPT Γ-point phonons, permittivity and Born charges with their ground state (56 atoms, 16 k-points, further k-points of its own for the field's response): 11 min on 16 vCPUs (Intel Xeon).", "pydefect, finite-size charge corrections, 39 runs: 2 to 4 s each on 4 vCPUs, summing to 1.7 min.", "Its runs, timed or not, include those on the perfect crystal, and any on an element, but not those behind its hull of competing phases."]}}